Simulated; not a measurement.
{"series": "Exchange of hydroxide, oxide or water for H₂O₂, to give W(VI) with n × peroxide, at a net charge of −1", "what_changes": "the number of ligands, n", "about": "These values are gathered from the members' own records, and the series may have further members that aren't given here. A pair of members is compared in the methods that have both. The methods disagree on it if two put it in opposite orders, each by more than any stated margin, and it's otherwise too close to tell if one is within that margin. Signs are counted likewise. A percentage is null where the mean size is within the margin. Agreement between methods doesn't show that they're right.", "quantities": [{"quantity": "log₁₀ K of exchange, with 12 outer waters", "methods_and_checks": ["Single points in def2-TZVPD and SMD water, with any CCSD(T) in a local approximation (DLPNO) and near its basis limit, on B3LYP-D4's structures and vibrations of the lowest forms that a learned potential proposed, at 25 °C. Any CCSD(T) has ωB97M-V's outer waters. All methods share their arrangements, which scatter by about 6 kJ/mol a solute, so small differences between members may be chance. We found too few measured constants of this sort to check it. As a rough guide, this is the check of our binding constants. Against 553 binding constants that were measured, or follow from measured constants, ωB97M-V's values with 12 outer waters were 2.5 powers of ten off on average (50% of their mean size), with a mean error of +1.8.", "The local approximation can err more for a metal's oxo ions than for other species. On seven such reactions it was within 0.04 eV of canonical CCSD(T) for four, and off by 1.0, 2.2 and 2.3 powers of ten for the rest, the last being for HMnO₄'s pKa with no outer waters, which it puts at −2.0 against the canonical −4.3 (about 50% off)."], "members": [{"member": "n = 1", "note": "[WO₃(OH)]⁻ + H₂O₂ ⇌ [WO₂(O₂)(OH)]⁻ + H₂O.", "ωB97M-V": 3.1, "PBE0-D3(BJ)": 3.0, "r²SCAN-D4": 4.0, "CCSD(T)": 3.7}, {"member": "n = 2", "note": "[WO₂(O₂)(OH)]⁻ + H₂O₂ ⇌ [WO(O₂)₂(OH)(H₂O)]⁻.", "ωB97M-V": 9.3, "PBE0-D3(BJ)": 4.9, "r²SCAN-D4": 7.9, "CCSD(T)": 9.4}, {"member": "n = 3", "note": "[WO(O₂)₂(OH)(H₂O)]⁻ + H₂O₂ ⇌ [WO(HO₂)(O₂)₂(H₂O)]⁻ + H₂O. Its record lists a doubt.", "ωB97M-V": -1.9, "PBE0-D3(BJ)": -0.8, "r²SCAN-D4": -1.0, "CCSD(T)": -1.5}], "agreement": {"margin": 0.5, "all methods": {"on_each_member's_sign": {"agree": 3, "disagree": 0}, "on_each_pair's_order": {"agree": 3, "disagree": 0}}, "PBE0-D3(BJ) against ωB97M-V": {"on_each_member's_sign": {"agree": 3, "disagree": 0}, "on_each_pair's_order": {"agree": 3, "disagree": 0}, "mean_difference": -1.13, "mean_absolute_difference_as_percent_of_the_mean_size": 39.2, "mean_absolute_difference_in_changes_between_members_as_percent_of_their_mean_size": 49.1}, "r²SCAN-D4 against ωB97M-V": {"on_each_member's_sign": {"agree": 3, "disagree": 0}, "on_each_pair's_order": {"agree": 3, "disagree": 0}, "mean_difference": 0.133, "mean_absolute_difference_as_percent_of_the_mean_size": 22.4, "mean_absolute_difference_in_changes_between_members_as_percent_of_their_mean_size": 20.5}, "CCSD(T) against ωB97M-V": {"on_each_member's_sign": {"agree": 3, "disagree": 0}, "on_each_pair's_order": {"agree": 3, "disagree": 0}, "mean_difference": 0.367, "mean_absolute_difference_as_percent_of_the_mean_size": 7.7, "mean_absolute_difference_in_changes_between_members_as_percent_of_their_mean_size": 4.5}}}, {"quantity": "log₁₀ K of exchange, with no outer waters", "methods_and_checks": ["Single points in def2-TZVPD and SMD water, with any CCSD(T) in a local approximation (DLPNO) and near its basis limit, on B3LYP-D4's structures and vibrations of the lowest forms that a learned potential proposed, at 25 °C. Each species' form was chosen by ωB97M-V, allowing for outer waters, and so needn't be its lowest without them, or in another method. We found too few measured constants of this sort to check it. As a rough guide, this is the check of our binding constants. Against 553 binding constants that were measured, or follow from measured constants, ωB97M-V's values with no outer waters were 9.3 powers of ten off on average (185% of their mean size), with a mean error of +9.3.", "The local approximation can err more for a metal's oxo ions than for other species. On seven such reactions it was within 0.04 eV of canonical CCSD(T) for four, and off by 1.0, 2.2 and 2.3 powers of ten for the rest, the last being for HMnO₄'s pKa with no outer waters, which it puts at −2.0 against the canonical −4.3 (about 50% off)."], "members": [{"member": "n = 1", "note": "[WO₃(OH)]⁻ + H₂O₂ ⇌ [WO₂(O₂)(OH)]⁻ + H₂O.", "ωB97M-V": 4.5, "PBE0-D3(BJ)": 4.3, "r²SCAN-D4": 6.0, "LC-ωPBE-D3(BJ)": 4.3, "CCSD(T)": 5.2}, {"member": "n = 2", "note": "[WO₂(O₂)(OH)]⁻ + H₂O₂ ⇌ [WO(O₂)₂(OH)(H₂O)]⁻.", "ωB97M-V": 5.1, "PBE0-D3(BJ)": 3.7, "r²SCAN-D4": 6.8, "LC-ωPBE-D3(BJ)": 4.1, "CCSD(T)": 5.2}, {"member": "n = 3", "note": "[WO(O₂)₂(OH)(H₂O)]⁻ + H₂O₂ ⇌ [WO(HO₂)(O₂)₂(H₂O)]⁻ + H₂O. Its record lists a doubt.", "ωB97M-V": -1.2, "PBE0-D3(BJ)": -1.2, "r²SCAN-D4": -0.1, "LC-ωPBE-D3(BJ)": -1.7, "CCSD(T)": -0.9}], "agreement": {"margin": 0.5, "all methods": {"on_each_member's_sign": {"agree": 2, "disagree": 0, "too_close_to_tell": 1}, "on_each_pair's_order": {"agree": 2, "disagree": 1}}, "PBE0-D3(BJ) against ωB97M-V": {"on_each_member's_sign": {"agree": 3, "disagree": 0}, "on_each_pair's_order": {"agree": 2, "disagree": 1}, "mean_difference": -0.533, "mean_absolute_difference_as_percent_of_the_mean_size": 14.8, "mean_absolute_difference_in_changes_between_members_as_percent_of_their_mean_size": 22.2}, "r²SCAN-D4 against ωB97M-V": {"on_each_member's_sign": {"agree": 2, "disagree": 0, "too_close_to_tell": 1}, "on_each_pair's_order": {"agree": 3, "disagree": 0}, "mean_difference": 1.43, "mean_absolute_difference_as_percent_of_the_mean_size": 39.8, "mean_absolute_difference_in_changes_between_members_as_percent_of_their_mean_size": 9.5}, "LC-ωPBE-D3(BJ) against ωB97M-V": {"on_each_member's_sign": {"agree": 3, "disagree": 0}, "on_each_pair's_order": {"agree": 2, "disagree": 0, "too_close_to_tell": 1}, "mean_difference": -0.567, "mean_absolute_difference_as_percent_of_the_mean_size": 15.7, "mean_absolute_difference_in_changes_between_members_as_percent_of_their_mean_size": 12.7}, "CCSD(T) against ωB97M-V": {"on_each_member's_sign": {"agree": 3, "disagree": 0}, "on_each_pair's_order": {"agree": 2, "disagree": 0, "too_close_to_tell": 1}, "mean_difference": 0.367, "mean_absolute_difference_as_percent_of_the_mean_size": 10.2, "mean_absolute_difference_in_changes_between_members_as_percent_of_their_mean_size": 9.5}}}, {"quantity": "the product's shortest bond from the centre to that ligand, in Å", "methods_and_checks": ["B3LYP-D4 in C-PCM water, with no outer waters. Each species' form was chosen by ωB97M-V, allowing for outer waters, and so needn't be its lowest without them, or in another method."], "members": [{"member": "n = 1", "note": "In [WO₂(O₂)(OH)]⁻.", "B3LYP-D4": 1.942}, {"member": "n = 2", "note": "In [WO(O₂)₂(OH)(H₂O)]⁻.", "B3LYP-D4": 1.963}, {"member": "n = 3", "note": "In [WO(HO₂)(O₂)₂(H₂O)]⁻.", "B3LYP-D4": 1.955}]}]}